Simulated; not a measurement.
{"formula": "Fe2Rh4ZnAl", "space_group": "P4/mmm", "property": "electric field gradients and quadrupole couplings", "method": {"name": "r²SCAN", "program": "dft", "known_error": "In our tests on 74 crystals, none a known magnet or with a U, 83 quadrupole couplings lay typically 10% from the measured ones, but small ones can be far off, and in four salts with nearly degenerate d orbitals Fe's Mössbauer splittings were mostly 1.6 to 3 times too large."}, "notes": ["The gradients are for atoms at rest. Vzz is the tensor's principal value of largest size. A coupling is the size of eQVzz/h, for the isotope's tabulated quadrupole moment Q (Stone, IAEA, INDC(NDS)-0833, 2021). A site's number counts its element's sites in the structure's order.", "The gradients are those of the magnetic state, whose order, uneven filling of the orbitals or slight distortion can give a site a gradient or an asymmetry that the structure's symmetry forbids. Where it makes a site's atoms differ, the largest is given. An NQR line leaves out the hyperfine field of that order, which would split it.", "The remaining notes are on the crystal's structure and ground state.", "r²SCAN can give a metal moments that are too large, or that the real one lacks, and can choose the wrong order."], "caution": "Some of these results are doubtful; see the notes after them.", "structure": {"cell": {"a": 4.216, "c": 5.969}, "sites": [["Fe", "1a", 0, 0, 0], ["Fe", "1d", 0.5, 0.5, 0.5], ["Rh", "4i", 0, 0.5, 0.2474], ["Zn", "1b", 0, 0, 0.5], ["Al", "1c", 0.5, 0.5, 0]], "relaxed_in": "r²SCAN", "starting_structure": "a calculated one from the Open Quantum Materials Database"}, "values": {"sites": {"Fe1": {"Vzz_1e21_V_per_m2": 0.21, "asymmetry": 0.0}, "Fe2": {"Vzz_1e21_V_per_m2": -0.17, "asymmetry": 0.0}, "Rh": {"Vzz_1e21_V_per_m2": -1.05, "asymmetry": 0.94}, "Zn": {"Vzz_1e21_V_per_m2": 0.13, "asymmetry": 0.0, "isotope": "67Zn", "quadrupole_coupling_size_MHz": 0.38, "highest_NQR_line_MHz": 0.114}, "Al": {"Vzz_1e21_V_per_m2": -0.03}}}, "ground_state": {"method": "r²SCAN", "program": "dft", "energy_above_hull_meV_per_atom": 0, "magnetic_order": "ferromagnetic"}, "notes_on_the_results": {"notes": ["By Löwdin's projections, Al's p orbital along the axis of Vzz holds 0.84 electrons, and the two across it 0.83 each on average. These counts move charge from anions to cations, so they compare only between sites with like neighbours, and to about 0.03 electron. In our tests an imbalance of under 0.2 electron followed the gradient poorly.", "At Fe1, Fe2, Rh and Zn, a coarser mesh of k-points may change the gradient by up to a quarter, or by 0.04 × 10²¹ V/m² where it is small.", "At Al the asymmetry comes out as 0.00, with Vzz along c, and 27Al's coupling and highest NQR line as 0.107 and 0.032 MHz. Only Vzz is given as a value, and it shows only that the gradient is near zero, since in a metal so small a one may be mostly the k-mesh's noise.", "Where the asymmetry is near 1, Vzz's sign and axis say little."]}, "run_times": {"this_property": ["r²SCAN single point with electric field gradients, 2 runs (8 atoms, spin-polarised): 33 s (1,694 k-points) and 58 s (3,600 k-points) on 16 vCPUs (AMD EPYC).", "r²SCAN single point (8 atoms, 810 k-points, spin-polarised): 74 s on 4 vCPUs (AMD EPYC).", "Together these used 29 vCPU-minutes."]}}